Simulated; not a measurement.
{"formula": "Y3Pd7Si4", "space_group": "C2/m", "property": "electric field gradients and quadrupole couplings", "method": {"name": "r²SCAN", "program": "our DFT code", "known_error": "In our tests on 74 crystals, 83 quadrupole couplings of various elements lay typically 10% from the measured ones, and within 25% four times in five, though small ones can be far off."}, "notes": ["The gradients are for atoms at rest. Vzz is the tensor's principal value of largest size. A coupling is the size of eQVzz/h, for the isotope's tabulated quadrupole moment Q (Stone, IAEA, INDC(NDS)-0833, 2021). A site's number counts its element's sites in the structure's order."], "caution": "Some of these results are doubtful; see the notes after them.", "structure": {"cell": {"a": 15.496, "b": 4.016, "c": 9.391, "beta": 125.39}, "sites": [["Y", "2a", 0, 0, 0], ["Y", "4i", 0.3253, 0, 0.3275], ["Pd", "2c", 0, 0, 0.5], ["Pd", "4i", 0.1702, 0, 0.4215], ["Pd", "4i", 0.3059, 0, 0.9639], ["Pd", "4i", 0.4918, 0, 0.7254], ["Si", "4i", 0.1098, 0, 0.8266], ["Si", "4i", 0.3343, 0, 0.7285]], "relaxed_in": "r²SCAN", "starting_structure": "a calculated one from the Alexandria database"}, "values": {"sites": {"Y1": {"Vzz_1e21_V_per_m2": -5.88, "asymmetry": 0.28}, "Y2": {"Vzz_1e21_V_per_m2": 3.86, "asymmetry": 0.23}, "Pd1": {"Vzz_1e21_V_per_m2": -9.4, "asymmetry": 0.02, "Vzz_axis": "towards a neighbouring Si", "isotope": "105Pd", "quadrupole_coupling_size_MHz": 150, "highest_NQR_line_MHz": 45.0}, "Pd2": {"Vzz_1e21_V_per_m2": -2.3, "asymmetry": 0.97, "isotope": "105Pd", "quadrupole_coupling_size_MHz": 36.7, "highest_NQR_line_MHz": 9.75}, "Pd3": {"Vzz_1e21_V_per_m2": -4.33, "asymmetry": 0.58, "Vzz_axis": "at 48° to its shortest bond (to Si)", "isotope": "105Pd", "quadrupole_coupling_size_MHz": 69.1, "highest_NQR_line_MHz": 19.6}, "Pd4": {"Vzz_1e21_V_per_m2": -3.6, "asymmetry": 0.34, "Vzz_axis": "at 27° to its shortest bond (to Si)", "isotope": "105Pd", "quadrupole_coupling_size_MHz": 57.5, "highest_NQR_line_MHz": 16.9}, "Si1": {"Vzz_1e21_V_per_m2": -1.36, "asymmetry": 0.73}, "Si2": {"Vzz_1e21_V_per_m2": 1.26, "asymmetry": 0.09}}}, "ground_state": {"method": "r²SCAN", "program": "our DFT code", "energy_above_hull_meV_per_atom": 21, "magnetic_order": "none"}, "notes_on_the_results": {"notes": ["By Löwdin's projections, Pd1's d orbitals hold 9.30 electrons, and dxy + dx²−y² − (dxz + dyz)/2 − dz² is +0.12, with z along the axis of Vzz; Pd3's d orbitals hold 9.26 electrons, and dxy + dx²−y² − (dxz + dyz)/2 − dz² is +0.02, with z along the axis of Vzz; Pd4's d orbitals hold 9.27 electrons, and dxy + dx²−y² − (dxz + dyz)/2 − dz² is +0.02, with z along the axis of Vzz. These counts move charge from anions to cations, so they compare only between sites with like neighbours, and to about 0.03 electron. A positive imbalance makes Vzz more positive, but uneven p orbitals, which aren't counted, often outweigh it.", "The gradient at Pd1, Pd2, Pd3 and Pd4 is what is left of large parts that cancel. In our repeats of gradients over 0.3 × 10²¹ V/m² that passed our other checks, our DFT code's and VASP's sizes differed by over a quarter at 3 of 36 sites of Pd and 12 of 55 of Pt.", "At Y1, Y2, Si1 and Si2, a coarser mesh of k-points may change the gradient by up to a quarter, or by 0.04 × 10²¹ V/m² where it is small.", "Where the asymmetry is near 1, Vzz's sign and axis say little."]}, "run_times": {"this_property": ["Our DFT code, r²SCAN single point with electric field gradients, 2 runs (14 atoms): 19 s (384 k-points) and 35 s (882 k-points) on 16 vCPUs (AMD EPYC).", "Our DFT code, r²SCAN single point (14 atoms, 384 k-points): 28 s on 16 vCPUs (Intel Xeon).", "Together these used 22 vCPU-minutes."]}}